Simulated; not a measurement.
{"formula": "Cr(BF4)F", "space_group": "C2/c", "property": "lattice thermal conductivity", "of": {"temperature_K": 300}, "method": {"name": "the phonons' Boltzmann equation with three-phonon, four-phonon and isotope scattering but none by spins, and wave-like tunnelling between branches, on forces from r²SCAN+U", "program": "The DFT code, phono3py 4.13 and FourPhonon 1.3, with our own scripts for the force constants", "known_error": "In our tests near 300 K, some in PBEsol, crystals that were too anharmonic for this method or had imaginary modes came out at 0.3 to 4 times the measured value."}, "notes": ["The crystal is taken as perfectly ordered, and any mixing of its elements on one kind of site, as in a solid solution, would usually lower the conductivity, and greatly if their masses differ widely.", "The forces are those of the ferromagnetic state that was calculated, at 0 K. Heat that the spins carry is left out, and so is their scattering of phonons. That scattering would lower the lattice's part, above all where the spins are disordered. In our test at 300 K, MnF₂, MnO and MnTe, and NiO and Fe₂O₃ with a U, came out at 0.7 to 1.4 times their measured conductivities, but Cr₂O₃ at 3.4 times.", "An element's sites are numbered in the order in which the structure lists them.", "Wavevectors q are in the reciprocal axes of the conventional cell.", "The remaining notes are on the crystal's structure and ground state.", "In our tests on five chlorides and bromides, the gap in r²SCAN with a U was up to 1.5 eV too narrow. We have tested no fluoride, whose gap may be several eV too narrow.", "r²SCAN+U can choose the wrong magnetic order, or give one to a crystal that really has none."], "caution": "Some of these results are doubtful; see the notes after them.", "values": {"conductivity_W_per_m_K": null}, "structure": {"cell": {"a": 7.384, "b": 8.145, "c": 7.166, "beta": 117.02}, "sites": [["Cr", "4a", 0, 0, 0], ["B", "4e", 0, 0.3331, 0.25], ["F", "4e", 0, 0.9099, 0.25], ["F", "8f", 0.0798, 0.23, 0.1448], ["F", "8f", 0.1552, 0.4279, 0.3953]], "relaxed_in": "r²SCAN+U (U = 1 eV on Cr)", "starting_structure": "a calculated one from the Alexandria database"}, "ground_state": {"method": "r²SCAN+U", "program": "dft", "energy_above_hull_meV_per_atom": 0, "magnetic_order": "ferromagnetic", "kind_of_order_is_decided_in_this_method": false}, "notes_on_the_results": {"notes": ["The conductivity isn't settled, since the calculation gives its phonons a mean width of 35.1% of their frequencies, counting none as over 100%, which is too wide for the method, whose limit is 8%. That width may be the method's error, since the crystal has stiff bonds, with phonons up to 1194 cm⁻¹, and where such bonds swing, as in a molecular ion, this method can overstate four-phonon scattering. Without four-phonon scattering, whose calculated rates are unsure once they are so high, the mean width would be 6.7%. The fitted force constants give no imaginary phonon.", "The solution itself came to 1.25 W/(m K), as a mean over directions. That and the figures below may be far off, and count as no values. In our tests, crystals that were too anharmonic mostly came out at 0.4 to 0.9 times their measured conductivities, but CuI at 4 times. The force constants were fitted to the forces in 100 randomly displaced supercells, with Born charges found by perturbation theory with PBEsol+U, on the crystal as relaxed in that, with a U of 2.8 eV on Cr.", "By direction, the solution came to 1.06 W/(m K) along a, 1.02 along b and 1.74 along c, and its principal values are 0.98, 1.02 and 1.76. The lowest lies 9° from the normal to b and c.", "The heat capacity is 2.18 MJ/(m³ K). In displacements as large as classical thermal motion's, the cubic forces are 17% of the harmonic ones. The strongest bonds set that figure, which says little of a loosely held atom. Over all the modes, most of which carry little heat, the phonons' widths are on average 35.1% of their frequencies, and would be 6.7% without four-phonon scattering. Four-phonon collisions make 32% of the scattering of those that carry the heat.", "Half of the heat is carried by phonons below 347 cm⁻¹, and nine tenths below 447, in a spectrum that reaches 1194 and whose widest gap runs from 783 to 949. Half is carried by free paths of over 1.3 nm, in modes that hold 3.1% of the heat capacity. Half is carried by phonons that are faster than 3.3 km/s, and half by those that live longer than 0.33 ps. These medians follow whichever modes still carry the heat, so more scattering can raise them.", "By frequency, in steps of 100 cm⁻¹ from zero, the shares of the heat are 13, 10, 12, 32, 23 and 7%, with 1% above 600. By branch, counted from the lowest at each wavevector, the first 6 carry 6, 4, 1, 0, 0 and 1%, and the other 36 together 88%.", "These are the 8 modes with the largest shares of the heat on this mesh of 490 wavevectors, each with its number of equivalent wavevectors, its frequency, speed and lifetime, and their joint share: branch 1 at q = (1/7, 1/5, −1/7), ×4, 13 cm⁻¹, 1.7 km/s, 3.5 ps, 1.0%; branch 2 at q = (0, 1/5, 0), ×2, 14 cm⁻¹, 1.6 km/s, 3.6 ps, 0.7%; branch 2 at q = (1/7, 0, −1/7), ×2, 13 cm⁻¹, 2.7 km/s, 1.7 ps, 0.7%; branch 26 at q = (1/7, 1/5, −2/7), ×4, 415 cm⁻¹, 5.0 km/s, 0.45 ps, 0.6%; branch 26 at q = (2/7, 1/5, −2/7), ×4, 415 cm⁻¹, 4.9 km/s, 0.45 ps, 0.6%; branch 26 at q = (0, 1/5, 2/7), ×4, 414 cm⁻¹, 4.9 km/s, 0.43 ps, 0.5%; branch 26 at q = (3/7, 1/5, −2/7), ×4, 415 cm⁻¹, 4.8 km/s, 0.45 ps, 0.5%; branch 26 at q = (2/7, 1/5, 2/7), ×4, 414 cm⁻¹, 4.7 km/s, 0.43 ps, 0.5%. The modes nearest Γ also stand for the longer waves that the mesh misses, so their shares, and those of the lowest frequencies, depend on the mesh. The four-phonon rates are sampled at random, so the lifetime and share of a mode that is scattered mostly that way can be far off.", "It would be 42% higher without four-phonon scattering, the same with one isotope of each element, and 2% lower by relaxation times, which treat every collision as resisting the flow. Tunnelling between modes gives 76% of it, or 0.95 W/(m K), which is left out of the shares of the heat above. In grains of 100 nm, whose walls scatter every phonon, it is 1.25 W/(m K), or 100% as much. That includes 0.95 W/(m K) of tunnelling, which was calculated again with the walls' scattering added to the modes' widths. Of the heat in those grains, tunnelling aside, half is carried below 348 cm⁻¹ and nine tenths below 448, and the lowest three branches carry 11%. With tunnelling, the conductivity within such a grain is 1.05 W/(m K) along a, 1.02 along b and 1.73 along c. Tunnelling isn't calculated again for the mean values without four-phonon scattering and with one isotope of each element, but is held at 0.95 W/(m K).", "By the fitted force constants, the lowest optical mode at Γ is 33 cm⁻¹, with 96% of its kinetic energy on F (69% on F3 and 23% on F2); and the lowest mode of the waves that double the cell, at q = (1/2, 1/2, 0), is 22 cm⁻¹, with 60% of its kinetic energy on F (26% on F2 and 21% on F3) and 34% on Cr. Under 40 cm⁻¹ the fit can be off by tens of cm⁻¹, and can hide a weak instability. A mode can be low because its atoms are heavy, so these shares needn't show which atom is held most loosely.", "At 300 K its phonons are strongly damped. Heat then also shifts their frequencies, which is left out, and can change the value by a third or more. The widths and the four-phonon share may be too high, and the conductivity too low, since the crystal has stiff bonds, with phonons up to 1194 cm⁻¹, and where such bonds swing, as in a molecular ion, this method can overstate four-phonon scattering.", "A separate calculation of its harmonic spectrum, by frozen waves, found no imaginary mode at its own wavevectors.", "The remaining notes are on the crystal's structure and ground state.", "The lowest calculated mixture of competing phases rests on the fitted energy of Cr, with which that metal's compounds are usually off by 0.1 eV for each of its atoms, and seldom by over 0.3. Alloys and other metal-rich compounds of Cr are left out in r²SCAN+U, and one of them might lower the mixture.", "The magnetic order is undecided, since the lowest states are too close to rank with confidence.", "The gap depends on the order: in r²SCAN+U and on the same k-points, another state, with opposed spins and no net moment, has a gap that is 0.07 eV wider."]}, "run_times": {"this_property": ["Drawing of randomly displaced supercells: 2 s on 4 vCPUs (AMD EPYC).", "r²SCAN+U single point, 100 runs (spin-polarised): from 11 s (70 atoms, 4 k-points) to 47 s (70 atoms, 12 k-points) on 16 vCPUs (AMD EPYC), summing to 32 min.", "r²SCAN+U single point, 4 runs (42 atoms, 4 k-points, spin-polarised): 26 to 30 s each on 4 vCPUs (AMD EPYC), summing to 1.9 min.", "PBEsol+U single point, 4 runs (14 atoms, spin-polarised): from 8 s (30 k-points, light settings) to 10 s (45 k-points) on 4 vCPUs (AMD EPYC), summing to 35 s.", "PBEsol+U search for the lowest filling of the orbitals, 2 runs (14 atoms, 18 k-points, spin-polarised, light settings): 5 s each on 4 vCPUs (AMD EPYC).", "PBEsol+U relaxation, 3 runs (14 atoms, spin-polarised): from 12 s (45 k-points, 8 steps) to 13 s (180 k-points, 2 steps) on 16 vCPUs (AMD EPYC), summing to 38 s.", "PBEsol+U single point with band energies, 2 runs (14 atoms, 180 k-points, spin-polarised): 9 s (bands at 5 k-points) and 17 s (bands at 107 k-points) on 16 vCPUs (AMD EPYC).", "PBEsol+U DFPT permittivity and Born charges with their ground state (14 atoms, 100 k-points, further k-points of its own for the field's response, spin-polarised): 31 s on 16 vCPUs (AMD EPYC).", "phono3py and FourPhonon, phonon Boltzmann transport with three-phonon scattering and randomly sampled four-phonon processes, after a fit of force constants to given forces (14 atoms, 490 three-phonon q-points): 5.9 min on 16 vCPUs (AMD EPYC).", "Together these used 11 vCPU-hours."]}}